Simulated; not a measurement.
{"film": "Mo3Si", "face": "Mo₃Si(110)", "precursor": "MoCl4", "co_reactants": ["SiH2I2"], "about": "A calculated cycle of thermal atomic layer deposition (ALD), in growth on one face of the film itself, so it says nothing of nucleation on another material. Its values are calculated, and use a measurement only where they say so. The precursor and the process may never have been tried, and volatility wasn't calculated. * marks an adsorbed species, (g) a gas and (s) a solid. Formulas show which atoms are joined, and no multiple bonds.", "caveat": "In rev-vdW-DF2's tests of this slab with Cl, CO and an adatom, a finer k-mesh than the energies' moved an energy of adsorption by up to 0.008 eV (0.5%), a wider cell (where the site was the same) by 0.005 eV (0.3%), and more held layers by 0.05 eV (3.1%), where the percentages are of those energies' mean size.", "series": ["Thermal ALD on Mo₃Si(110) with SiH2I2, in which the metal's precursor changes", "Thermal ALD on Mo₃Si(110) from MoCl4, in which the co-reactant changes", "Thermal ALD from MoCl4 and SiH2I2, in which the film or its face changes"], "conditions": "MoCl4 at 10 Pa for 2 s, then SiH2I2 at 100 Pa for 10 s, each followed by 5 s in vacuum. Single MoCl4 units are in equilibrium with larger molecules, which are taken to land as such units with no barrier.", "method": {"slab": "The slab was cut from the crystal at rev-vdW-DF2's lattice (a = 4.891 Å), and is 6.7 Å thick, with its lowest 44% of atoms held and Si outermost. In rev-vdW-DF2 it had the lowest surface energy of 15 endings of 5 low-index faces that aren't polar, each in its smallest cell, at chemical potentials midway between those of the film's equilibria with its two neighbouring solids.", "dft": "Plane-wave PAW DFT in our DFT code. Each adsorbed fragment and each step was calculated alone on a slab about 11 to 14 Å wide. Learned potentials proposed poses and paths, and rev-vdW-DF2 gave the structures and the adsorbates' harmonic vibrations. r²SCAN+rVV10, optB88-vdW and RPBE are single points on those. optB88-vdW is close kin to rev-vdW-DF2, so their agreement shows little. RPBE has no dispersion, and can leave a molecule unbound on those structures, which acts as a false barrier to its landing, so its kinetics means little for bulky precursors.", "network": "The steps were listed by rule: the loss of each ligand, the scissions of small fragments, chosen transfers of H and of ligands, and the ways to volatile products. A step outside that list may be faster. A metal complex or silane that any of our cycles doses is taken only in the pose in which it lands, even where a step makes it on the face. Some have a form that is lower by 0.2 to about 2 eV, so such a step can be far too slow.", "rates": "Harmonic transition-state theory, on the adsorbates' own modes less a saddle's lowest, with those under 50 cm⁻¹ raised to that, and ideal gases with their full entropy. There's no tunnelling, and equivalent paths count once. Diffusion and a molecule's landing in its adsorbed state are assumed to have no barrier. An atom joins or leaves a solid, with no barrier, as a bare adatom. On a flat face a lone one usually lies well above the solid, so the last ligand may leave more easily at a real step or island. A metal atom can also do so with one of the face's O, as at a kink, and in a further run with one halogen. Either can give etching, which may or may not be real. Where DFT's layers of a compound film's own elements, or of Al or Zn, gather into islands, atoms also pass straight between those and the solids, which can speed etching as well as growth, though a step's values are a lone adatom's. Other atoms first have to leave theirs.", "simulation": "Our own mean-field rate equations, with 15 sites a nm² and nothing fitted to measurements, ran from the clean face for up to 100 cycles. Residues can go on building up for thousands, so even a growth that isn't marked as still changing may later fall, or stop. By-products never return, one with a metal, Si or B but no C or H leaves no faster than its vapour pressure in that functional allows (where it isn't also a reactant, and the calculated solids and 100 Pa of O2 can make it up; RPBE's is often many powers of ten above the others', and can give false etching), and the face keeps its structure. In a cycle, residues stay on top and block the face, and a solid that their chemical potentials favour is only noted. The precursor was also run by itself, on the steps that all its cycles on this face share, and once more with its metal's carbides, nitrides, oxides and phosphides free to grow and one atomic layer of the film within reach. Any carbon of its own can also become graphite, with no barrier, in a third such run, and in no other. In those three its own O, and its N except on a nitride, are crowded as its other fragments are. No other solid has a surface of its own, so the model can miss the growth of an oxide that ends a real window. The cycles ended sooner only where they repeated exactly, or were very slow to integrate. Any others are marked as still changing if their deposit varied by over 5% plus 0.005 atoms a nm² in the last 30, unless they swing. A swing's mean can depend on the time steps. The metal and each calculated compound of the film's two elements can grow, with no barrier to nucleation or to mixing, though a bare metal atom reaches a compound only through its pure solid, and one atomic layer of the earlier film can react in each cycle, or in the whole of a reactant's run by itself. Many windows rest on that depth. Si or B that nothing takes up stays adsorbed, so its dose limits itself by assumption. Bare foreign adatoms that are under 1e-20 a site name no solid, unless the face also holds islands of them, or bare carbon chains.", "crowding": "A fragment's binding weakens as in DFT's layers of it, or of one with the same two or more atoms other than H, and steeply beyond the densest, which a small cell can make too sharp for a large ligand. Any other, and NH3, is raised by the layer's spreading pressure times its van der Waals footprint, and if it's volatile by at most its binding. Any attraction in DFT's layers is left out, unless single atoms gather into islands. A gas with a calculated vapour pressure counts as volatile above 1e-4 Pa, a sharp switch that can itself start or stop the growth. Only this cycle's own layers lend their curves, so another cycle on this face may crowd the same fragment differently. A molecule that may lie on top of the layer takes almost no room, so one that evaporates slowly can pile up past a layer. A metal complex's saddle is raised as its reactants are, and any other by the mean of its two sides. There are no hydrogen bonds between unlike species, so NH3 and H2O are hindered too much. In 5678 of our rev-vdW-DF2 calculations of a fragment or a saddle in a layer of another, made after this rule was chosen, the mean rise was 0.52 eV, and 0.80 eV by this rule, whose mean error was 0.50 eV (77% of the rises' mean size). 40% of those layers were of O, CO, Cl or F, and 75% on pure metals. A full layer can jam, since a step's products need their whole size in it, which can give a false lack of growth. Growth can be very sensitive to those sizes: making one residue 7% smaller cut one cycle's a hundredfold, and giving fragments that differ only in H their own sizes, in place of one, moved some onsets by over 200 K, in several functionals alike. The model also assumes that H crowds only H, that bare metal atoms crowd only each other, that a co-reactant's own O, N, halogen, Si, B, Al or Zn species crowd only each other (but for O beside a halide or oxide precursor), and that all the rest crowd each other. In DFT's layers those groups do crowd each other. The assumption stands in for a real layer's defects and for reactions on top of it, so the groups' amounts can add up to more than a real face holds. One further run has a single group."}, "checks_against_measurements": ["This model missed our pass mark against published processes (70% of each outcome right, and temperatures within 50 K, better than guessing their median and 75% in order). So did an earlier version, whose cases guided its changes. It ran at its own doses, on flat faces, and is fitted to no case, but wasn't built blind to any. Growth counted, self-limited or not, at any temperature that the paper tried, unless one foreign solid stayed favoured. The figures are rev-vdW-DF2's. Its new cases are too few for a pass. Of 6 processes that grew the metal, it grew it in 3, but all of those are just old cases with one more dose. In 6 that grew an oxide or a nitride, it grew no metal, but nothing else either. For 7 precursors, its temperatures of decomposition were a mean 219 K from the published ones (42% of the absolute temperature; +162 K with its sign), or 120 K (23%; +40 K) if their carbon can become graphite, against 85 K for guessing their median. Many of the published ones are only upper bounds, and one is disputed. On the old cases, which are no test of the changes, it grew the metal in 19 of the 24 that did (RPBE in 4, and rev-vdW-DF2 in 2 if every adsorbate crowds every other), and wrongly in 3 of the 11 that didn't. It was off by 78 K (16%; +58 K) in 18 lowest reported temperatures of growth, against 47 K for guessing, and by 267 K (50%; +255 K) in 8 of decomposition, or 126 K (24%; +37 K) with graphite, against 86 K. Temperatures outside 50 to 650 °C count as those ends, and without graphite 9 of the 15 precursors didn't decompose below 650 °C. Most of the processes that grew the metal burn the ligands of Ru, Rh or Ir, and none confirms the model's growth from a chloride, or of a silicide or an aluminide.", "Against the tabulated enthalpies of 26 whole reactions of 12 precursors (halides, carbonyls and RuO₄), for each molecule of precursor, the mean absolute error was 1.57 eV (47% of the mean size) in rev-vdW-DF2, 1.59 (47%) in r²SCAN+rVV10, 1.94 (57%) in optB88-vdW and 1.76 (52%) in RPBE. Every one was too far uphill in every method, so the methods' spread doesn't show this error. VASP repeated three of them in all but RPBE, and was a further 0.05 to 0.36 eV uphill (2% to 13% of the error). In rev-vdW-DF2, 93 differences between them of over 0.3 eV (5.1 on average) were 15% off, and 95% had the right sign. So rev-vdW-DF2 missed our pass mark (0.5 eV and 15%). For 3 that burn two precursors' ligands, the mean absolute error was 5.53 eV (8.9% of the mean size) in rev-vdW-DF2, 4.46 (7.1%) in r²SCAN+rVV10, 5.67 (9.1%) in optB88-vdW and 4.88 (7.8%) in RPBE. So rev-vdW-DF2 missed our pass mark (the same).", "Against 15 barriers of small molecules on Ru, Rh, Ir and NiAl, derived from measurements (three are those of functionals that match molecular beams, one of them RPBE), the mean absolute error was 0.41 eV (46% of the mean size) in rev-vdW-DF2, 0.50 (55%) in r²SCAN+rVV10, 0.35 (39%) in optB88-vdW and 0.16 (18%) in RPBE. On average rev-vdW-DF2 put the 7 from the gas 0.56 eV (77%) too low, the 5 splittings on the surface 0.29 eV (31%) too low and the 3 recombinations 0.28 eV (22%) too high. In rev-vdW-DF2, 29 differences between them of over 0.2 eV (0.87 on average) were 58% off, and 86% had the right sign. So rev-vdW-DF2 missed our pass mark (0.2 eV and 25%, with differences under 50% off and 85% right in sign). RPBE met it. Trends between faces are barely tested. No measured case had a halogen, a precursor or a large ligand, or was on Mo or a silicide.", "Against 9 binding energies of H, O and small molecules on Ru, Rh and Ir, derived from measurements, the mean absolute error was 0.33 eV (29% of the mean size) in rev-vdW-DF2, 0.49 (43%) in r²SCAN+rVV10, 0.33 (29%) in optB88-vdW and 0.29 (25%) in RPBE. In rev-vdW-DF2, all of them were too strong. RPBE's error is mostly that of NH₃ and two alkanes, which it binds too weakly or not at all. In rev-vdW-DF2, 7 differences between them of over 0.2 eV (0.61 on average) were 25% off, and 100% had the right sign. So rev-vdW-DF2 missed our pass mark (0.2 eV and 25%, with differences under 50% off and 85% right in sign). Trends between faces are barely tested. No measured case had a halogen, a precursor or a large ligand, or was on Mo or a compound."], "this_network": {"fragments": 48, "steps": {"with a saddle": 59, "with no saddle on their lowest proposed path": 2, "with an estimated top": 5, "dropped, since a fragment of theirs falls apart by itself": 2}, "layers": 8}, "how_steps_are_given": "Each functional's list is the reaction energy and the barrier (electronic, in eV), and log10 of the rate constant per second at 200, 300 and 400 °C. All are for the bare face, and count from reactants that lie apart, so crowding changes them. A rate is the constant times each reactant's coverage, and a landing's is for one site at its dose's pressure. The bonds and the prefactor are rev-vdW-DF2's, and the prefactor goes with the electronic barrier at 300 °C. The lists of fastest steps rank only scissions, chosen transfers and desorption, and not additions or most other reverse steps, which may be faster.", "cycle": {"simulation": "rev-vdW-DF2's at 250 °C", "outcome": "self-limited growth, off the film's composition; a dose converts or removes nearly all of the main solid within reach, so the amounts may depend on that assumed depth", "its last cycle's balance for each Mo atom, to two figures, without traces but with side reactions, which an endless supply of gas can make huge": "MoCl4(g) + 33 SiH2I2(g) → MoSi2(s) + 0.73 SiCl4(g) + 0.074 SiClI3(g) + 3.2 SiI4(g) + 0.47 SiCl2(g) + 27 SiI2(g) + 33 H2(g)", "doubt": "For its gases to leave at 250 °C, the model's crowding has to weaken their binding: SiI2's by at least 1.0 eV. On a real face they may stay, or react in another way.", "route": "One closed route along that cycle's net flows, for one unit of MoSi2. Others run beside it, so its net reaction needn't be the balance.", "net": {"reaction": "MoCl4(g) + 6 SiH2I2(g) → MoSi2(s) + SiCl4(g) + 3 SiI4(g) + 6 H2(g)", "electronic energy, and free energy at 200, 300 and 400 °C with each gas at 1 bar, in eV": {"rev-vdW-DF2": [-4.48, -5.28, -5.41, -5.56], "r²SCAN+rVV10": [-4.17, -4.97, -5.1, -5.25], "optB88-vdW": [-3.85, -4.65, -4.78, -4.92], "RPBE": [-3.06, -3.86, -3.99, -4.14]}, "agreement": "The functionals agree on the sign at 300 °C, where they differ by up to 1.42 eV, or 29% of its mean size.", "by_other_methods": {"about": "Enthalpy at 298 K, partly from measurement. The gases and the solid's free atoms are in each method, in Gaussians, with rev-vdW-DF2's vibrations. The atoms condense by their elements' measured enthalpies of sublimation (CRC Handbook, 2000), and a compound forms from its elements in rev-vdW-DF2. It has no spin–orbit coupling, whose lowering of a heavy atom would put deposition further downhill. No rate or simulation uses it. Against the tabulated enthalpies of 12 reductions of gaseous halides and oxides by H₂, the mean absolute error was 0.46 eV (20% of the mean size) in ωB97M-V, 0.55 (23%) in ωB97M(2) and 0.35 (15%) in CCSD(T). So ωB97M-V missed our pass mark (0.5 eV and 15%). On the 26 reactions by which the slabs' methods were checked, the mean absolute error was 0.72 eV (21% of the mean size) in ωB97M-V, 0.85 (25%) in ωB97M(2) and 0.32 (9.4%) in CCSD(T). On the 3 that burn ligands, the mean absolute error was 1.68 eV (2.7% of the mean size) in ωB97M-V, 1.68 (2.7%) in ωB97M(2) and 0.32 (2.1%) in CCSD(T) (on the 1 that gave a value). No scored case had Rh or Ir.", "enthalpy_at_25_°C_eV": {"CCSD(T)": -5.67, "ωB97M-V": -5.33, "ωB97M(2)": -5.22}}}, "doses": [{"dose": "MoCl4", "sum": "MoCl4(g) + Si* → Mo(s) + SiCl4(g)", "steps": [{"step": "MoCl4(g) → MoCl4*", "rev-vdW-DF2": [-3.28, 0.0, 3.7, 3.7, 3.6], "r²SCAN+rVV10": [-2.98, 0.0, 3.7, 3.7, 3.6], "optB88-vdW": [-3.21, 0.0, 3.7, 3.7, 3.6], "RPBE": [-1.45, 0.0, 3.7, 3.7, 3.6]}, {"step": "MoCl4* → MoCl3* + Cl*, with no saddle by assumption", "note": "Many starts of MoCl4* fell apart as they relaxed on the learned potential PET-MAD, so the simulation lets it split and rejoin with no saddle, beside any path that has one. DFT didn't test that.", "reaction_energy_eV": {"rev-vdW-DF2": -0.46, "r²SCAN+rVV10": -0.47, "optB88-vdW": -0.4, "RPBE": -0.43}}, {"step": "MoCl3* → MoCl2* + Cl*", "note": "Its lowest proposed path had no saddle. Any further barrier is the height of a pose on that path over the lowest one.", "rev-vdW-DF2": [0.0, 0.2, 11.2, 11.7, 12.0], "r²SCAN+rVV10": [-0.02, 0.22, 11.0, 11.5, 11.9], "optB88-vdW": [0.01, 0.2, 11.2, 11.7, 12.0], "RPBE": [-0.05, 0.2, 11.2, 11.6, 12.0], "log10_prefactor": 13.4}, {"step": "MoCl2* → MoCl* + Cl*", "rev-vdW-DF2": [0.21, 0.35, 9.5, 10.2, 10.6], "r²SCAN+rVV10": [0.24, 0.43, 8.7, 9.4, 10.0], "optB88-vdW": [0.21, 0.33, 9.7, 10.3, 10.8], "RPBE": [-0.05, 0.15, 11.7, 11.9, 12.1], "bonds_at_the_saddle": "Mo–Cl 4.00 Å", "log10_prefactor": 13.2}, {"step": "MoCl* → Mo* + Cl*", "rev-vdW-DF2": [0.91, 0.98, 1.8, 3.6, 4.9], "r²SCAN+rVV10": [1.0, 1.1, 0.5, 2.6, 4.0], "optB88-vdW": [0.93, 0.98, 1.8, 3.6, 4.9], "RPBE": [1.07, 1.15, 0.0, 2.1, 3.6], "bonds_at_the_saddle": "Mo–Cl 4.04 Å", "log10_prefactor": 12.3}, {"step": "Cl* + Si* → SiCl*", "rev-vdW-DF2": [0.14, 0.37, 8.5, 9.2, 9.6], "r²SCAN+rVV10": [0.07, 0.43, 7.8, 8.7, 9.2], "optB88-vdW": [0.07, 0.35, 8.7, 9.4, 9.8], "RPBE": [-0.12, 0.26, 9.6, 10.1, 10.5], "bonds_at_the_saddle": "Si–Cl 2.30 Å", "log10_prefactor": 12.5}, {"step": "SiCl* + Cl* → SiCl2*", "rev-vdW-DF2": [-0.01, 0.41, 8.0, 8.8, 9.3], "r²SCAN+rVV10": [0.02, 0.48, 7.3, 8.2, 8.8], "optB88-vdW": [-0.05, 0.39, 8.2, 9.0, 9.5], "RPBE": [0.03, 0.33, 8.8, 9.5, 9.9], "bonds_at_the_saddle": "Cl–Si 2.25 Å", "log10_prefactor": 12.4}, {"step": "SiCl2* + Cl* → SiCl3*", "rev-vdW-DF2": [-0.09, 0.25, 10.3, 10.8, 11.1], "r²SCAN+rVV10": [-0.09, 0.33, 9.4, 10.0, 10.5], "optB88-vdW": [-0.14, 0.22, 10.6, 11.0, 11.3], "RPBE": [-0.15, 0.29, 9.8, 10.4, 10.8], "bonds_at_the_saddle": "Si–Cl 3.01 Å", "log10_prefactor": 12.9}, {"step": "SiCl3* + Cl* → SiCl4*", "note": "Its top is the highest of several saddles.", "rev-vdW-DF2": [1.21, 1.47, -3.3, -0.5, 1.4], "r²SCAN+rVV10": [1.04, 1.39, -2.5, 0.1, 2.0], "optB88-vdW": [1.14, 1.47, -3.3, -0.5, 1.4], "RPBE": [0.78, 1.41, -2.6, 0.0, 1.9], "bonds_at_the_saddle": "Si–Cl 2.14 Å", "log10_prefactor": 12.4}, {"step": "SiCl4* → SiCl4(g)", "rev-vdW-DF2": [0.43, 0.43, 11.7, 12.3, 12.7], "r²SCAN+rVV10": [0.47, 0.47, 11.3, 11.9, 12.4], "optB88-vdW": [0.54, 0.54, 10.6, 11.3, 11.9], "RPBE": [-0.3, 0.0, 13.0, 13.1, 13.1], "log10_prefactor": 16.1}, {"step": "Mo* → Mo(s)", "reaction_energy_eV": {"rev-vdW-DF2": -1.19, "r²SCAN+rVV10": -1.27, "optB88-vdW": -1.19, "RPBE": -1.09}}]}, {"dose": "SiH2I2", "sum": "Mo(s) + 6 SiH2I2(g) → MoSi2(s) + 3 SiI4(g) + 6 H2(g) + Si*", "steps": [{"step": "SiH2I2(g) → SiH2I2*", "times": "6", "rev-vdW-DF2": [-1.87, 0.0, 4.7, 4.6, 4.6], "r²SCAN+rVV10": [-1.96, 0.0, 4.7, 4.6, 4.6], "optB88-vdW": [-1.75, 0.0, 4.7, 4.6, 4.6], "RPBE": [-0.91, 0.0, 4.7, 4.6, 4.6]}, {"step": "SiH2I2* → SiHI2* + H*, with no saddle by assumption", "times": "6", "note": "Many starts of SiH2I2* fell apart as they relaxed on the learned potential PET-MAD, so the simulation lets it split and rejoin with no saddle, beside any path that has one. DFT didn't test that.", "reaction_energy_eV": {"rev-vdW-DF2": -0.21, "r²SCAN+rVV10": -0.08, "optB88-vdW": -0.24, "RPBE": 0.09}}, {"step": "SiHI2* → SiI2* + H*", "times": "3", "rev-vdW-DF2": [0.18, 0.62, 6.8, 7.9, 8.6], "r²SCAN+rVV10": [0.27, 0.54, 7.6, 8.6, 9.2], "optB88-vdW": [0.28, 0.69, 6.1, 7.3, 8.1], "RPBE": [0.33, 0.47, 8.4, 9.2, 9.8], "bonds_at_the_saddle": "Si–H 1.85 Å", "log10_prefactor": 13.4}, {"step": "SiHI2* → SiHI* + I*", "times": "3", "rev-vdW-DF2": [-0.04, 0.2, 10.7, 11.1, 11.3], "r²SCAN+rVV10": [-0.07, 0.22, 10.5, 10.9, 11.2], "optB88-vdW": [-0.02, 0.21, 10.6, 11.0, 11.3], "RPBE": [-0.07, 0.23, 10.4, 10.8, 11.1], "bonds_at_the_saddle": "Si–I 3.30 Å", "log10_prefactor": 12.8}, {"step": "SiHI* → SiI* + H*", "times": "3", "rev-vdW-DF2": [0.24, 0.24, 10.1, 10.6, 11.0], "r²SCAN+rVV10": [0.15, 0.15, 11.1, 11.5, 11.7], "optB88-vdW": [0.33, 0.33, 9.2, 9.9, 10.3], "RPBE": [0.08, 0.08, 11.8, 12.0, 12.2], "bonds_at_the_saddle": "Si–H 2.36 Å", "log10_prefactor": 12.8}, {"step": "SiI* → Si* + I*", "times": "3", "rev-vdW-DF2": [-0.41, 0.15, 10.8, 11.1, 11.3], "r²SCAN+rVV10": [-0.35, 0.16, 10.8, 11.1, 11.3], "optB88-vdW": [-0.34, 0.23, 10.0, 10.4, 10.7], "RPBE": [-0.11, 0.28, 9.4, 10.0, 10.3], "bonds_at_the_saddle": "Si–I 2.52 Å", "log10_prefactor": 12.5}, {"step": "SiI2* + I* → SiI3*", "times": "3", "rev-vdW-DF2": [0.14, 0.3, 9.0, 9.5, 9.9], "r²SCAN+rVV10": [0.03, 0.21, 9.9, 10.3, 10.6], "optB88-vdW": [0.1, 0.27, 9.3, 9.8, 10.2], "RPBE": [-0.05, 0.13, 10.8, 11.0, 11.2], "bonds_at_the_saddle": "Si–I 3.35 Å", "log10_prefactor": 12.2}, {"step": "SiI3* + I* → SiI4*, with no saddle by assumption", "times": "3", "note": "Many starts of SiI4* fell apart as they relaxed on the learned potential PET-MAD, so the simulation lets it split and rejoin with no saddle, beside any path that has one. DFT didn't test that.", "reaction_energy_eV": {"rev-vdW-DF2": 0.56, "r²SCAN+rVV10": 0.56, "optB88-vdW": 0.56, "RPBE": 0.63}}, {"step": "SiI4* → SiI4(g)", "times": "3", "rev-vdW-DF2": [2.56, 2.56, -9.3, -4.7, -1.6], "r²SCAN+rVV10": [2.46, 2.46, -8.3, -3.9, -0.9], "optB88-vdW": [2.56, 2.56, -9.3, -4.8, -1.6], "RPBE": [0.92, 0.92, 8.1, 9.7, 10.7], "log10_prefactor": 17.7}, {"step": "5/3 Mo(s) + Si* → 1/3 Mo5Si3(s)", "times": "3/5", "reaction_energy_eV": {"rev-vdW-DF2": -0.64, "r²SCAN+rVV10": -0.76, "optB88-vdW": -0.61, "RPBE": -0.73}}, {"step": "1/7 Mo5Si3(s) + Si* → 5/7 MoSi2(s)", "times": "7/5", "reaction_energy_eV": {"rev-vdW-DF2": -0.2, "r²SCAN+rVV10": -0.25, "optB88-vdW": -0.17, "RPBE": -0.26}}, {"step": "2 H* → H2*", "times": "6", "rev-vdW-DF2": [-0.2, 0.04, 13.0, 13.1, 13.1], "r²SCAN+rVV10": [-0.16, 0.1, 13.0, 13.1, 13.1], "optB88-vdW": [-0.27, 0.0, 13.0, 13.1, 13.1], "RPBE": [-0.3, 0.0, 13.0, 13.1, 13.1], "bonds_at_the_saddle": "H–H 1.39 Å", "log10_prefactor": 13.4}, {"step": "H2* → H2(g)", "times": "6", "rev-vdW-DF2": [0.38, 0.38, 11.6, 12.2, 12.5], "r²SCAN+rVV10": [0.45, 0.45, 10.9, 11.5, 12.0], "optB88-vdW": [0.32, 0.32, 12.2, 12.6, 12.9], "RPBE": [0.16, 0.16, 13.0, 13.1, 13.1], "log10_prefactor": 15.5}]}]}, "competing_reactions": {"fastest_steps_of_each_reactant_and_ligand": {"MoCl4*": [{"step": "MoCl4* → MoCl3* + Cl*, with no saddle by assumption", "values": "as above"}, {"step": "MoCl4* → MoCl3* + Cl*", "rev-vdW-DF2": [-0.46, 0.12, 11.7, 11.9, 12.1], "r²SCAN+rVV10": [-0.47, 0.12, 11.7, 11.9, 12.1], "optB88-vdW": [-0.4, 0.17, 11.1, 11.4, 11.7], "RPBE": [-0.43, 0.19, 10.9, 11.3, 11.5], "bonds_at_the_saddle": "Mo–Cl 2.88 Å", "log10_prefactor": 13.0}, {"step": "MoCl4* + Si* → MoCl3* + SiCl*", "rev-vdW-DF2": [-0.32, 0.56, 7.0, 8.1, 8.8], "r²SCAN+rVV10": [-0.39, 0.62, 6.4, 7.6, 8.4], "optB88-vdW": [-0.33, 0.57, 6.9, 8.0, 8.7], "RPBE": [-0.55, 0.41, 8.6, 9.4, 9.9], "bonds_at_the_saddle": "Mo–Cl 3.43 Å, Cl–Si 2.50 Å", "log10_prefactor": 13.0}, {"step": "MoCl4* → MoCl4(g)", "rev-vdW-DF2": [3.28, 3.28, -15.5, -9.6, -5.4], "r²SCAN+rVV10": [2.98, 2.98, -12.2, -6.9, -3.2], "optB88-vdW": [3.21, 3.21, -14.7, -9.0, -4.9], "RPBE": [1.45, 1.45, 4.1, 6.5, 8.3], "log10_prefactor": 19.3}], "SiH2I2*": [{"step": "SiH2I2* → SiHI2* + H*, with no saddle by assumption", "values": "as above"}, {"step": "SiH2I2* → SiHI2* + H*", "rev-vdW-DF2": [-0.21, 0.1, 12.4, 12.6, 12.7], "r²SCAN+rVV10": [-0.08, 0.14, 12.0, 12.2, 12.4], "optB88-vdW": [-0.24, 0.1, 12.4, 12.6, 12.7], "RPBE": [0.09, 0.1, 12.1, 12.4, 12.6], "bonds_at_the_saddle": "Si–H 2.18 Å", "log10_prefactor": 13.5}, {"step": "SiH2I2* → SiH2I* + I*", "rev-vdW-DF2": [-0.24, 0.15, 11.1, 11.3, 11.5], "r²SCAN+rVV10": [-0.08, 0.14, 11.2, 11.4, 11.6], "optB88-vdW": [-0.37, 0.16, 10.9, 11.2, 11.4], "RPBE": [-0.06, 0.19, 10.6, 11.0, 11.2], "bonds_at_the_saddle": "Si–I 2.93 Å", "log10_prefactor": 12.6}, {"step": "SiH2I2* → SiH2I2(g)", "rev-vdW-DF2": [1.87, 1.87, -2.1, 1.3, 3.6], "r²SCAN+rVV10": [1.96, 1.96, -3.1, 0.4, 2.9], "optB88-vdW": [1.75, 1.75, -0.8, 2.4, 4.5], "RPBE": [0.91, 0.91, 8.2, 9.8, 10.8], "log10_prefactor": 17.7}]}, "the_precursor_alone": {"about": "One dose and purge of the precursor on the clean face at 400 °C, in rev-vdW-DF2's simulation.", "gases_given_off_less_taken_up_per_nm2": {"MoCl4(g)": -5.7, "SiCl4(g)": 3.8, "MoCl3(g)": 0.025}, "left_on_each_nm2": {"Cl*": 5.3, "MoCl3*": 0.68, "MoCl2*": 0.18}, "one_of_its_routes": "MoCl4(g) → Mo(s) + 4 Cl*", "steps": [{"step": "MoCl4(g) → MoCl4*", "values": "as above"}, {"step": "MoCl4* → MoCl3* + Cl*, with no saddle by assumption", "values": "as above"}, {"step": "MoCl3* → MoCl2* + Cl*", "values": "as above"}, {"step": "MoCl2* → MoCl* + Cl*", "values": "as above"}, {"step": "MoCl* → Mo* + Cl*", "values": "as above"}, {"step": "Mo* → Mo(s)", "values": "as above"}]}, "by_thermodynamics": {"about": "Each reactant's most favourable overall reaction by itself or with the film, whatever its rate, among the calculated solids and this network's gases, by rev-vdW-DF2's free energy at 300 °C.", "MoCl4": {"reaction": "1/5 Mo3Si(s) + MoCl4(g) → 8/5 MoCl2(s) + 1/5 SiCl4(g)", "electronic energy, and free energy at 200, 300 and 400 °C with each gas at 1 bar, in eV": {"rev-vdW-DF2": [-2.3, -1.29, -1.09, -0.89], "r²SCAN+rVV10": [-2.2, -1.19, -0.99, -0.8], "optB88-vdW": [-2.41, -1.4, -1.2, -1.01], "RPBE": [-1.04, -0.03, 0.17, 0.37]}, "agreement": "The functionals disagree on the sign at 300 °C, where they differ by up to 1.37 eV, or 159% of its mean size."}, "SiH2I2": {"reaction": "2 Mo3Si(s) + SiH2I2(g) → Mo5Si3(s) + MoI2(s) + H2(g)", "electronic energy, and free energy at 200, 300 and 400 °C with each gas at 1 bar, in eV": {"rev-vdW-DF2": [-1.28, -0.95, -0.88, -0.82], "r²SCAN+rVV10": [-1.36, -1.03, -0.96, -0.9], "optB88-vdW": [-1.31, -0.98, -0.91, -0.85], "RPBE": [-0.46, -0.13, -0.06, 0.0]}, "agreement": "The functionals agree on the sign at 300 °C, where they differ by up to 0.90 eV, or 128% of its mean size."}}, "decomposition_in_the_gas": {"method": "Single points in Gaussian bases in our DFT code, on PBE0-D3(BJ) structures, for the single steps that a search with the learned potential OrbMol-v2 found likeliest. Saddles have transition-state theory's rates, and bonds that break without one a ceiling, from rejoining at every collision. The rates are for 10 Pa of the vapour in 100 Pa of N2, and are forward ones alone, so less is lost where the products rejoin. Surfaces, chains and routes of several steps aren't counted, and can be far faster. Against 5 measured rates of silanes' and aluminium alkyls' eliminations at high pressure, the rates were off by a mean factor of 18.1 in ωB97M-V, 19.8 in PBE0-D3(BJ) and 86.0 in r²SCAN-D4. As free-energy barriers, in ωB97M-V, 8 differences between them of over 0.2 eV (0.68 on average) were 29% off, and 100% had the right sign. So ωB97M-V missed our pass mark (tenfold, with differences under 50% off and 85% right in sign). No transition metal's rate was checked, nor the slowing at low pressure. These rates aren't in the simulation.", "MoCl4": {"fastest_at_400_°C": "MoCl4 → MoCl3 + Cl", "log10 of a ceiling on the calculated channels' forward rate per second at 200, 300 and 400 °C": {"ωB97M-V": [-19.1, -13.3, -9.4], "PBE0-D3(BJ)": [-20.2, -14.2, -10.2], "r²SCAN-D4": [-22.6, -16.1, -11.7], "ωB97M(2)": [-20.0, -14.1, -10.0], "CCSD(T)": [-18.8, -13.1, -9.2]}}, "SiH2I2": {"fastest_at_400_°C": "SiH2I2 → SiHI + HI", "log10 of the calculated channels' forward rate per second at 200, 300 and 400 °C": {"ωB97M-V": [-13.2, -8.7, -5.7], "PBE0-D3(BJ)": [-14.2, -9.5, -6.2], "r²SCAN-D4": [-14.1, -9.3, -6.1], "ωB97M(2)": [-13.8, -9.3, -6.1], "CCSD(T)": [-13.5, -9.0, -5.8]}}}}, "simulated_growth": {"about": "Simulated every 25 °C. Growth is the metal's atoms a nm² in the last cycle, and counts from 0.15. It's unlimited, as in chemical vapour deposition, if it's over 30 or if a dose of the precursor by itself still deposits over a quarter as much after 200 to 1,900 s of it, on the shared steps, which lack any traps or routes that this cycle's add. That deposit may then still be changing, by tenfold or more. What one reactant deposits otherwise is named at about that share, and etching is a net loss of the metal. Such rates assume an endless supply of gas. Self-limited growth needn't be saturated, since the cycle may clear the residues that stop a reactant by itself. A window is where growth is self-limited, the metal's share of the deposit is within 9 at.% of the film's, the precursor doesn't go on depositing with its residues, and no foreign solid is named. One is named only if it's favoured at the end of every dose (in unlimited growth, of the precursor's), among the elements and the incomplete set of compounds, nearly all binary, that were calculated. The face also has to hold over one atom a nm² of each of its foreign elements, even if only in whole ligands, so a solid may be favoured within a window too. Of several, the one that gains most for each of its atoms is named, though another may be more stable. Where the cycles swing, and no solid passes that test in all of them, one that passes it in over half of them is named. All four functionals put every checked deposition from a halide, a carbonyl or RuO4 too far uphill, by about half of its enthalpy's mean size, so a lack of growth, or etching, may be false even where they agree.", "doubt": "In rev-vdW-DF2 at 175 to 400 °C a dose converts or removes nearly all of the main solid in the one layer within reach, so with a deeper reach it might go on.", "rev-vdW-DF2": {"outcomes": {"50 °C": "no growth of Mo3Si", "75 to 150 °C": "self-limited growth, off the film's composition", "175 to 650 °C": "self-limited growth, off the film's composition; a dose converts or removes nearly all of the main solid within reach, so the amounts may depend on that assumed depth"}, "°C": [100, 150, 200, 250, 300, 350, 400], "Mo in a cycle": [3.4, 8.7, 16, 23, 23, 23, 22], "Si in a cycle": [6.7, 18, 32, 46, 46, 45, 45], "Mo from the precursor alone": [0.014, 0.011, 0.019, 0, 0, 0, -0.0062], "at_50_°C_where_the_cycles_give_no_growth": {"left_on_each_nm2": {"Si*": 11, "MoCl*": 5.1, "SiI*": 1.8, "MoCl2*": 0.12}, "most_limiting_step": "MoCl* → Mo* + Cl*, in the dose and purge of SiH2I2. Its barrier on the bare face is 0.98 eV. Made ten times faster both ways, it raises the growth a few cycles later from 0.11 to 0.91, the most of 23 tried that pile up no residue. Over the last 20 of 200 more cycles the mean growth is 0.91 with that haste, and 0.11 without. It makes a bare adatom, which real growth may not need."}}, "r²SCAN+rVV10": {"outcomes": {"50 to 75 °C": "no growth of Mo3Si", "100 to 200 °C": "self-limited growth, off the film's composition", "225 to 650 °C": "self-limited growth, off the film's composition; a dose converts or removes nearly all of the main solid within reach, so the amounts may depend on that assumed depth"}, "°C": [100, 150, 200, 250, 300, 350, 400], "Mo in a cycle": [0.26, 3.4, 9.6, 16, 23, 23, 23], "Si in a cycle": [0.53, 6.8, 19, 32, 45, 46, 46], "Mo from the precursor alone": [0, 0, 0.019, 0.025, 0, -0.0056, -0.05], "where_the_layer_swings_from_cycle_to_cycle_so_that_the_last_ones'_mean_is_given": "100 °C", "at_75_°C_where_the_cycles_give_no_growth": {"left_on_each_nm2": {"SiI*": 5.5, "MoCl*": 5.3, "Si*": 2.8}, "most_limiting_step": "MoCl* → Mo* + Cl*, in the dose and purge of SiH2I2. Its barrier on the bare face is 1.10 eV. Made ten times faster both ways, it raises the growth a few cycles later from 0.024 to 0.23, the most of 24 tried that pile up no residue. Over the last 20 of 200 more cycles the mean growth is 0.23 with that haste, and 0.024 without. It makes a bare adatom, which real growth may not need."}}, "optB88-vdW": {"outcomes": {"50 °C": "no growth of Mo3Si", "75 to 150 °C": "self-limited growth, off the film's composition", "175 to 650 °C": "self-limited growth, off the film's composition; a dose converts or removes nearly all of the main solid within reach, so the amounts may depend on that assumed depth"}, "°C": [100, 150, 200, 250, 300, 350, 400], "Mo in a cycle": [3.3, 8.6, 15, 21, 21, 20, 20], "Si in a cycle": [6.5, 17, 31, 42, 41, 40, 39], "Mo from the precursor alone": [0, 0.012, 0.018, 0, 0, 0, -0.013], "at_50_°C_where_the_cycles_give_no_growth": {"left_on_each_nm2": {"Si*": 8.3, "MoCl*": 5.1, "SiI*": 2.4, "MoCl2*": 0.09}, "most_limiting_step": "MoCl* → Mo* + Cl*, in the dose and purge of SiH2I2. Its barrier on the bare face is 0.98 eV. Made ten times faster both ways, it raises the growth a few cycles later from 0.096 to 0.81, the most of 20 tried that pile up no residue. Over the last 20 of 200 more cycles the mean growth is 0.81 with that haste, and 0.096 without. It makes a bare adatom, which real growth may not need."}}, "RPBE": {"outcomes": {"50 to 100 °C": "no growth of Mo3Si", "125 to 175 °C": "self-limited growth, off the film's composition", "200 to 450 °C": "self-limited growth, off the film's composition; a dose converts or removes nearly all of the main solid within reach, so the amounts may depend on that assumed depth", "475 to 650 °C": "etching; a dose converts or removes nearly all of the main solid within reach, so the amounts may depend on that assumed depth"}, "°C": [100, 150, 200, 250, 300, 350, 400], "Mo in a cycle": [0.056, 2.9, 6.8, 6.9, 7.0, 6.9, 6.0], "Si in a cycle": [0.11, 5.8, 14, 14, 14, 14, 12], "Mo from the precursor alone": [0, 0, 0, -0.008, -0.096, "etches all within reach", "etches all within reach"], "at_100_°C_where_the_cycles_give_no_growth": {"left_on_each_nm2": {"MoCl*": 5.2, "SiI*": 3.9, "Si*": 3.5}, "most_limiting_step": "MoCl* → Mo* + Cl*, in the dose and purge of SiH2I2. Its barrier on the bare face is 1.15 eV. Made ten times faster both ways, it raises the growth a few cycles later from 0.056 to 0.54, the most of 21 tried that pile up no residue. Over the last 20 of 200 more cycles the mean growth is 0.54 with that haste, and 0.056 without. It makes a bare adatom, which real growth may not need."}}, "rev-vdW-DF2, if every adsorbate crowds every other": {"50 °C": "no growth of Mo3Si", "75 to 200 °C": "self-limited growth, off the film's composition", "225 to 650 °C": "self-limited growth, off the film's composition; a dose converts or removes nearly all of the main solid within reach, so the amounts may depend on that assumed depth"}, "rev-vdW-DF2, if a metal atom can join or leave the film with one halogen, as at a kink": {"50 to 650 °C": "self-limited growth, off the film's composition; a dose converts or removes nearly all of the main solid within reach, so the amounts may depend on that assumed depth"}}, "one_simulated_cycle": {"about": "Cycle 10 of rev-vdW-DF2's simulation at 250 °C, on each nm². Only the largest amounts are given.", "doses": [{"dose": "MoCl4", "gases_given_off_less_taken_up": {"MoCl4(g)": -23, "SiCl4(g)": 16, "SiCl2(g)": 7.6}, "left_after_its_purge": {"Cl*": 4.2, "MoCl3*": 1.2, "SiCl3*": 0.59, "MoCl2*": 0.084}, "change_in_solids": {"Mo(s)": 26, "MoSi2(s)": -5.0, "Mo3Si(s)": 0.26}}, {"dose": "SiH2I2", "gases_given_off_less_taken_up": {"SiH2I2(g)": -750, "H2(g)": 750, "SiI2(g)": 610, "SiI4(g)": 72, "SiCl2(g)": 3.0, "SiClI3(g)": 1.7, "SiCl2I2(g)": 0.73}, "left_after_its_purge": {"Si*": 15, "Cl*": 0.18}, "change_in_solids": {"MoSi2(s)": 28, "Mo(s)": -26, "Mo3Si(s)": -0.26}}]}, "simulated_window_up_to_400_°C": {"rev-vdW-DF2": "none", "r²SCAN+rVV10": "none", "optB88-vdW": "none", "RPBE": "none", "agreement": "No functional has one.", "rev-vdW-DF2, if every adsorbate crowds every other": "none", "rev-vdW-DF2, if a metal atom can join or leave the film with one halogen, as at a kink": "none", "self-limited growth, without the window's other conditions": {"rev-vdW-DF2": "75 to 400 °C", "r²SCAN+rVV10": "100 to 400 °C", "optB88-vdW": "75 to 400 °C", "RPBE": "125 to 400 °C"}}}